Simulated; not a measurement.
{"formula": "La3MgIn2", "space_group": "P-3m1", "property": "electron–phonon coupling and superconductivity", "method": {"name": "Harmonic phonons and their coupling to the electrons by linear response in r²SCAN, without spin–orbit coupling, and then the isotropic Eliashberg equations, with an assumed μ* of 0.13, the conventional value (arXiv:cond-mat/9604124), which we take at the phonons' root mean square energy", "program": "dft", "known_error": "In our tests on 39 superconductors it gave 0.3 to 5.5 times the measured transition temperature, and typically 1.3 times, on 20 its λ was typically 1.5 times the value inferred from experiment, and a few metals that hardly superconduct, or don't, got transitions of up to 12 K."}, "notes": ["The mesh of phonons stands for a supercell 11 Å wide. The electrons' smearing of 0.4 eV, with which the phonons were calculated, can hide a weak charge-density wave. For the sums over the Fermi surface, the phonons and their coupling were interpolated onto a much denser mesh.", "Spin fluctuations are left out, and if they are strong here they would lower the transition, or remove it.", "Our own script gets the gap at 0 K, which is Δ and not 2Δ, from the isotropic transition by Mitrović's fit, the coherence length from that gap, and the penetration depth from λ and the plasma energy, as means over directions for a crystal without defects."], "caution": "Some of these results are doubtful; see the notes after them.", "values": {"electron_phonon_coupling_lambda": 0.46, "lambda_by_the_element_that_moves": {"La": 0.24, "Mg": 0.04, "In": 0.17}, "three_lowest_branches_share_of_lambda_percent": 27, "most_strongly_coupled_share_of_the_zone_that_gives_half_of_lambda_percent": 43, "superconducting_temperature_K": 0.31, "superconducting_temperature_at_other_mu_star_K": {"0.10": 0.59, "0.16": 0.14}, "superconducting_temperature_anisotropic_K": 0.35, "superconducting_temperature_by_mcmillans_formula_K": 0.38, "superconducting_temperature_by_allen_and_dynes_formula_K": 0.39, "superconducting_gap_meV": 0.047, "london_penetration_depth_nm": 110, "coherence_length_nm": 810, "sommerfeld_coefficient_with_phonon_enhancement_mJ_per_K2_per_mol_of_formula_units": 16, "states_of_both_spins_at_fermi_level_per_eV_per_atom": 0.76, "plasma_energy_eV": 2.1, "root_mean_square_fermi_speed_1e6_m_per_s": 0.26, "coupling_weighted_logarithmic_mean_phonon_energy_meV": 7.3, "coupling_weighted_root_mean_square_phonon_energy_meV": 11, "lambda_times_mean_square_phonon_energy_meV2": 52, "phonon_energy_below_which_half_of_lambda_lies_meV": 7.7, "highest_phonon_energy_meV": 24}, "structure": {"cell": {"a": 5.604, "c": 13.741}, "sites": [["La", "2c", 0, 0, 0.2469], ["La", "2d", "1/3", "2/3", 0.0786], ["La", "2d", "1/3", "2/3", 0.5806], ["Mg", "2d", "1/3", "2/3", 0.3302], ["In", "1a", 0, 0, 0], ["In", "1b", 0, 0, 0.5], ["In", "2d", "1/3", "2/3", 0.8234]], "relaxed_in": "r²SCAN", "starting_structure": "a calculated one from the Alexandria database"}, "ground_state": {"method": "r²SCAN", "program": "dft", "energy_above_hull_meV_per_atom": 28, "magnetic_order": "none"}, "notes_on_the_results": {"notes": ["The anisotropic transition temperature is from equations that let the gap vary over the Fermi surface, and follow the density of states away from the Fermi level. At a quarter of that temperature, the middle 90% of the states at the Fermi level have gaps of 0.037 to 0.062 meV, a spread of 50% of their mean. With a transition under 1 K, that spread is unsure, and isn't among the values.", "With an eighth of the points on the mesh for the Fermi surface, λ comes out within 1%, and the transition within 0.1 K. The full mesh's density of states is within 3% of the converged one. The phonons' own mesh wasn't refined. At q = (0, 0, 0.5) and q = (0.5, 0, 0.5) in the reciprocal axes of the cell that is given, where a distortion would double the primitive cell, the phonons are merely interpolated, so an instability there could be missed."]}, "run_times": {"this_property": ["r²SCAN single point, 2 runs (12 atoms): 13 s (36 k-points) and 27 s (243 k-points) on 4 vCPUs (Intel Xeon).", "r²SCAN relaxation (12 atoms, 144 k-points, 2 steps): 10 s on 16 vCPUs (Intel Xeon).", "r²SCAN DFPT electron–phonon coupling with its ground state, Boltzmann resistivity and Eliashberg equations (12 atoms, 108 k-points, 4-point q-mesh, 2,048-point fine k- and q-mesh): 47 min on 60 vCPUs (Intel Xeon).", "Together these used 47 vCPU-hours."]}}